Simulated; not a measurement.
{"formula": "Zr2FeIr2CuAl2", "space_group": "P-4m2", "property": "magnetic ground state among collinear orders", "method": {"name": "r²SCAN", "program": "dft", "known_error": "On metals of V to Ni other than oxides and halides in our tests, it told rightly whether a magnet has a net moment or is an antiferromagnet in 82 of 96, made strong magnets' net moments 14% too large on average, and gave moments to 13 of 22 that have no magnetic order. Its competing phases and elements may have used any of our builds. Put on one zero, their energies agreed within 0.13 meV per atom in nine of ten, but about one magnetic run in fifty ended in another state."}, "notes": ["The moments are spins alone, and a site's is that within a sphere whose radius is about 0.4 of its atom's shortest bond.", "A label such as Ir2 counts that element's sites, in the structure's order.", "The values with spin–orbit coupling rest on a further run, with no atom moved and the spins started along c. All the others leave it out.", "r²SCAN puts the magnetic metals Cr, Fe and Co too low in energy beside many of their compounds, so one that has been made can seem unstable, most of all where that element is among its competing phases.", "Plain r²SCAN's moments in the antiferromagnetic metals that we tested were about right where the measured ones are large, but 1 to 2 μB too high where those are about 2 μB or less. Plain r²SCAN also gives moments, small or large, to many metals that have no magnetic order."], "caution": "Some of these results are doubtful; see the notes after them.", "structure": {"cell": {"a": 4.429, "c": 6.278}, "sites": [["Zr", "2g", 0, 0.5, 0.2483], ["Fe", "1a", 0, 0, 0], ["Ir", "1b", 0.5, 0.5, 0], ["Ir", "1d", 0, 0, 0.5], ["Cu", "1c", 0.5, 0.5, 0.5], ["Al", "2g", 0, 0.5, 0.7537]], "relaxed_in": "r²SCAN", "starting_structure": "a calculated one from the Open Quantum Materials Database"}, "values": {"magnetic_order": "antiferromagnetic", "kind_of_order_is_decided_in_this_method": true, "net_moment_μB_per_formula_unit": 0.0, "site_moments_μB": {"Fe": [2.34, -2.34], "Ir2": [0.09, -0.09]}, "with_spin_orbit": {"sizes_of_spin_moments_μB": {"Fe": 2.32}}, "without_it_on_the_same_k_points": {"sizes_of_spin_moments_μB": {"Fe": 2.3}}, "list_of_orders": [{"order": "the ground state's order (spins opposed in all of the Fe–Fe pairs at 4.42 Å and none at 6.26 Å)", "energy_meV_per_magnetic_atom": -109}, {"order": "spins opposed in all of the Fe–Fe pairs at 4.42 Å and 1/3 at 6.26 Å", "energy_meV_per_magnetic_atom": -88}, {"order": "spins opposed in all of the Fe–Fe pairs at 4.42 Å and 1/6 at 6.26 Å", "energy_meV_per_magnetic_atom": -86}, {"order": "spins opposed in none of the Fe–Fe pairs at 4.42 Å and 1/3 at 6.26 Å (1.7 μB on Fe)", "energy_meV_per_magnetic_atom": -15.3}, {"order": "parallel spins (1.6 μB on Fe)", "energy_meV_per_magnetic_atom": 0}]}, "ground_state": {"method": "r²SCAN", "program": "dft", "energy_above_hull_meV_per_atom": 77}, "notes_on_the_results": {"notes": ["By their coarse meshes of k-points, the list's energies can be several meV off.", "Spins are opposed in all of the Fe–Fe pairs at 4.43 Å and in none at 6.27 Å. The spins form alternating (110) layers, 3.1 Å apart.", "This is the lowest state found from 13 collinear starts. The list's distances and energies, per Fe, are from rougher runs with fewer k-points, on the structure relaxed from parallel spins. With the two compared states relaxed and with the full k-points, this state lies 108 meV per Fe below parallel spins. The list leaves out further states, from +31 up."]}}